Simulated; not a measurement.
{"property": "capture of carriers at a defect's level", "host": "β-Si₃N₄", "formula": "Si3N4", "space_group": "P6_3/m", "defect": "C on a site of Si", "symbol": "C_Si", "level": "(+1/0)", "series": ["Capture at the levels of C_Si in β-Si₃N₄", "Capture at the (+1/0) level of C_Si in β-Si₃N₄, alone and with a neighbouring defect", "Capture at the (+1/0) level of defects on a site of Si in β-Si₃N₄", "Capture at the (+1/0) level of C on a cation's site, in several hosts"], "method": "Every value is calculated by DFT, and not measured, in our plane-wave PAW DFT code. Each is under its method's name: the screened hybrid HSE06; DD-r²SCAN, which is r²SCAN with a share of 1/ε∞ = 0.248 of unscreened exact exchange; the middle-range hybrid HISS; or plain r²SCAN, whose gap is too narrow. The cell has 168 sites, on r²SCAN's lattice, with one mean-value k-point and smooth cutoffs centred on 480 eV (HSE06 and HISS) and 510 eV (DD-r²SCAN and r²SCAN). Each charge's start came from a search of many sites, shapes and spins in r²SCAN and HSE06, on an earlier build. HSE06 relaxed those starts. To find two states that a downhill path joins, one charge's structure is then given the other charge and relaxed. Each method relaxed both states at those spins, and followed each along the line through the minima, with closed shells kept unpolarised. Lower electronic states were searched for at both minima's structures, and not at the other points. The points take a looser SCF tolerance than the default, which moved a test's energy by under 0.2 meV. Where the carrier leaves its orbital on the defect, the difference of the two curves is extended as a straight line. Levels have Kumagai and Oba's correction (Phys. Rev. B 89, 195205), and count from that method's own band edges. The ions beyond the cell are added, as a second vibration that a point charge displaces, to the relaxation energies, Huang–Rhys factors, light, barriers and cross-sections. Cross-sections follow Alkauskas, Yan and Van de Walle (Phys. Rev. B 90, 075202), on each method's anharmonic curves. All take HSE06's electron–phonon coupling with the bands within 26 meV of the edge, uncorrected for the cell's charge, and a point charge's Sommerfeld factor at HSE06's harmonic mean mass. That analysis is by our own code. There is no spin–orbit coupling, dispersion term, vibrational entropy or narrowing of the gap by vibrations.", "lab_check": {"result": "This kind missed most of the marks that were set before it was compared with measurements. Only its levels passed. The figures are HSE06's, mostly for Si, Ge and GaN, and no gate oxide or silicon nitride was checked.", "levels": "Passed in HSE06 and DD-r²SCAN, and missed in the other two. 55 of 57 were found, and missed by 0.13 eV on average (10% of the gap), and by up to 0.67. DD-r²SCAN's missed by 0.13, HISS's by 0.18 and r²SCAN's by 0.28. Differences within a host missed by 0.14 eV, which is 90% of their mean size, though those over 0.2 eV had the right sign in 93% of pairs. The only three in oxides (Ga₂O₃ and ZnO) were all about 0.4 eV too shallow (34 to 71% of their depth). HSE06's gaps of GaN and AlN are 8% too narrow, and the other hybrids' 5 to 16% too wide. Oxides' gaps may be further off.", "relaxation_energies": "Missed. 20 were too large by 0.17 eV on average (53% of the measured mean), as an offset and not a factor, and the other hybrids' were larger still. In GaN about 0.07 eV of that comes from how the measured ones are defined. Changes within a host were good to 28%, and those over 0.1 eV had the right sign in 96% of pairs. Ten phonon energies were 37% too low, largely as they leave out the ions beyond the cell.", "light": "Missed. All 16 energies were too low, by 0.45 eV on average (17%; DD-r²SCAN's missed by 12% and HISS's by 11%) and by up to 1.3 in ZnO, though changes over 0.2 eV within a host all had the right sign. Ten widths in GaN were within 11% on average, but their order was unreliable.", "cross_sections": "Missed badly. 30 of 44 got a value. The 16 that release under three times their relaxation energy were off by a median factor of 10, and by up to 10⁵. The other 14 were off by a median factor of about 6,000, and by up to 10¹⁰ or more, nearly all too low, as were all 7 at attractive centres.", "barriers": "Missed. The cross-sections' own had a value for only 11, which missed by 0.02 eV on average, or as much as their size. Of the 16 classical barriers on the curves, 8 were under 0.1 eV, and the rest were 0.12 to 2.3 eV. So a high barrier or a small cross-section here doesn't show that the real capture is slow."}, "known_error": "A random sample, of 69 levels of 25 defects, was repeated in HSE06 in a cell about twice as large, at one k-point. In gaps over 2 eV the levels moved by 0.3% of the gap on average, the relaxation energies by 1.5% of their mean and the barriers by 5% of theirs. In narrower gaps those were 1.3%, 7% and 27%, the last mostly in a few cases. Cross-sections typically moved under twofold, but at worst by over 10⁵ (in Ge). By the later, fuller set of those repeats, about one in nine distances between the minima, and one in seven Huang–Rhys factors, moved by 10% or more. Searching 26 crossings in all coordinates changed their barriers by about 20% of their mean, and lowered 5 by over 0.1 eV. In a small cell, VASP's HSE06 repeated 172 sums of the two relaxation energies to 0.3% of their mean in the wider gaps, and to 0.5% in the narrower. In one more it ended in another electronic state, and was 55% higher. A barrier that rests on an extended curve is rough. Searching 61 defects again, with three times the random moves, found a lower state at 7 of their 183 stable charges (4%).", "definitions": "Q is the mass-weighted distance along the straight line from the higher charge's minimum (x = 0) to the lower's (x = 1). A charge's relaxation energy is its energy at the other's structure above its own minimum. Its phonon energy is from the cell's curvature along Q about that minimum, and its Huang–Rhys factor counts the phonons in its relaxation. A barrier on the curves is the least classical energy at which the two states meet, with the carrier at its band's edge. Tunnelling or a crossing off the line can make a real activation energy far lower, and a repulsive centre's field adds to it. Marcus's is (released − λ)²/4λ, for the mean relaxation energy λ, where the two are within twofold. A capture is inverted if it releases more than the final charge's relaxation energy. Light's energies are vertical ones, between the level and that band's edge. They're given where they lie in the gap and both charges keep the carrier on the defect, and don't show that it glows. A width is at half height, for a Gaussian. It takes one vibration along the line for all those in the cell, and so is narrower than they would give wherever soft and stiff ones both take part. A cross-section is for direct capture by many phonons alone, into one final structure, and is the coefficient over √(3kT/m), with the density-of-states mass. It leaves out capture through excited or hydrogen-like states, other vibrations, Auger capture and light, so a real one can be far larger. The carrier is taken to be in its band, though many oxides trap holes by themselves. A host's atom between the sites, with an empty site beside it, has sometimes just swung aside by about 1 Å, with its bonds whole. A small v is a vacancy.", "notes_with_values_in_HSE06_unless_they_name_another_method": ["Some of these results are doubtful; see the notes after them."], "band_gap_eV": {"HSE06": 5.77, "DD-r²SCAN": 6.95, "HISS": 6.62, "r²SCAN": 4.99}, "level_above_valence_band_eV": {"HSE06": 0.45, "DD-r²SCAN": 1.17, "HISS": 1.02, "r²SCAN": 0.0}, "distance_between_the_minima_u½Å": {"HSE06": 3.86, "DD-r²SCAN": 3.9, "HISS": 3.94, "r²SCAN": 3.76}, "longest_move_of_an_atom_Å": {"HSE06": 0.67, "DD-r²SCAN": 0.68, "HISS": 0.68, "r²SCAN": 0.66}, "part_of_each_relaxation_energy_from_ions_beyond_the_cell_eV": 0.21, "states": [{"charge": 1, "net_spin_μB": 1, "structure_in_HSE06": "One C lies 0.67 Å from a 4-fold site of Si, with 3 N at 1.37 to 1.40 Å.", "relaxation_is_a_rough_one_from_an_extended_curve_in": "HSE06, DD-r²SCAN, HISS and r²SCAN", "relaxation_energy_eV": {"HSE06": 1.25, "DD-r²SCAN": 1.45, "HISS": 1.55, "r²SCAN": 1.05}, "phonon_energy_meV": {"HSE06": 40, "DD-r²SCAN": 43, "HISS": 44, "r²SCAN": 39}, "Huang_Rhys_factor": {"HSE06": 28.0, "DD-r²SCAN": 31.0, "HISS": 32.0, "r²SCAN": 23.0}}, {"charge": 0, "net_spin_μB": 0, "structure_in_HSE06": "One C lies on a 4-fold site of Si, with 4 N at 1.52 to 1.53 Å.", "relaxation_energy_eV": {"HSE06": 1.67, "DD-r²SCAN": 1.64, "HISS": 1.74, "r²SCAN": 1.48}, "phonon_energy_meV": {"HSE06": 73, "DD-r²SCAN": 73, "HISS": 76, "r²SCAN": 69}, "Huang_Rhys_factor": {"HSE06": 22.0, "DD-r²SCAN": 21.0, "HISS": 22.0, "r²SCAN": 20.0}}], "electron_capture": {"reaction": "C_Si(+1) + e⁻ → C_Si(0)", "centre": "attractive", "energy_released_eV": {"HSE06": 5.32, "DD-r²SCAN": 5.78, "HISS": 5.6, "r²SCAN": 4.99}, "barrier_on_the_curves_eV": {"HSE06": "not found, as the level stops moving", "DD-r²SCAN": "not found, as the level stops moving", "HISS": "not found, as the level stops moving", "r²SCAN": "not found, as the level stops moving"}, "Marcus's_barrier_eV": {"HSE06": "over 2.5", "DD-r²SCAN": "over 2.5", "HISS": 2.38, "r²SCAN": "over 2.5"}, "emitted_light_eV": {"HSE06": 3.65, "DD-r²SCAN": 4.13, "HISS": 3.86, "r²SCAN": 3.51}, "its_width_at_0_K_eV": {"HSE06": 0.44, "DD-r²SCAN": 0.44, "HISS": 0.44, "r²SCAN": 0.45}, "no_cross_section": "The curves give none."}, "hole_capture": {"reaction": "C_Si(0) + h⁺ → C_Si(+1)", "centre": "neutral", "energy_released_eV": {"HSE06": 0.45, "DD-r²SCAN": 1.17, "HISS": 1.02, "r²SCAN": 0.0}, "barrier_rests_on_an_extended_curve_in": "HSE06, DD-r²SCAN, HISS and r²SCAN", "barrier_on_the_curves_eV": {"DD-r²SCAN": 0.04}, "Marcus's_barrier_eV": {"HSE06": 0.18, "DD-r²SCAN": 0.02, "HISS": 0.06, "r²SCAN": 0.32}, "absorbed_light_that_frees_the_carrier_eV": {"HSE06": 2.11, "DD-r²SCAN": 2.82, "HISS": 2.76, "r²SCAN": 1.48}, "direct_multiphonon_cross_section_at_300_K_cm²": {"HSE06": 1.8e-19, "DD-r²SCAN": 7.4e-15, "HISS": 1.8e-16, "r²SCAN": 9.5e-23}, "its_range_among_the_hybrids_in_decades": 4.6, "in_HSE06": {"coupling_eV_per_u½Å": 0.02, "coupling_taken_at": "C_Si(+1)", "Sommerfeld_factor_at_300_K": 1.0, "coefficient_at_300_K_cm³_per_s": 2e-12, "cross_section_cm²": {"150 K": 4.6e-23, "450 K": 4.1e-18}, "its_activation_energy_near_300_K_eV": 0.24}}, "agreement_between_methods": {"the_level_lies": {"in the gap's lower half": "HSE06, DD-r²SCAN and HISS", "outside the gap": "r²SCAN"}, "the_electron's_capture_is": {"inverted": "HSE06, DD-r²SCAN, HISS and r²SCAN"}, "the_hole's_capture_is": {"not inverted": "HSE06, DD-r²SCAN, HISS and r²SCAN"}, "range_of_λ_among_the_hybrids_as_percent_of_its_mean": 12}, "atoms_in_HSE06": {"orbital_that_takes_the_carrier": "By Löwdin's projections at x = 0.5 and one k-point, which can make like atoms differ, it has 67% on N4 (mostly p), 8% on N5 (mostly p) and 8% on N6 (mostly p), and 4% on the half of the atoms that is furthest from the defect.", "bonds_and_near_distances_that_change_most_Å_from_+1_to_0": ["N4–C1 2.517 → 1.518", "N1–C1 1.371 → 1.533", "N2–C1 1.400 → 1.530", "N3–C1 1.400 → 1.530", "Si1–N2 1.836 → 1.776", "N3–Si2 1.836 → 1.776"], "columns": "atom | place at x = 0, in Å from the defect's middle | move to x = 1, in Å | moments at x = 0 and 1, in μB | Bader charges likewise", "nearest_atoms": ["C1 | 0.00 0.00 0.00 | 0.01 -0.67 0.00 | 0.00 0.00 | 1.45 1.21", "N1 | -1.36 0.13 0.00 | -0.03 -0.18 0.00 | 0.00 0.00 | -1.85 -1.90", "N2 | 0.69 0.00 1.22 | 0.05 -0.23 0.05 | 0.00 0.00 | -1.81 -1.88", "N3 | 0.69 0.01 -1.22 | 0.05 -0.23 -0.05 | 0.00 0.00 | -1.81 -1.88", "N4 | -0.19 -2.51 0.00 | 0.04 0.33 0.00 | 0.68 0.00 | -1.68 -1.88", "Si1 | 0.00 -0.65 2.79 | 0.02 -0.05 0.03 | 0.01 0.00 | 3.17 3.18", "Si2 | 0.00 -0.65 -2.79 | 0.02 -0.05 -0.03 | 0.01 0.00 | 3.17 3.18", "N5 | -0.16 -2.37 2.77 | -0.02 -0.03 0.13 | 0.06 0.00 | -2.34 -2.40", "N6 | -0.16 -2.37 -2.77 | -0.02 -0.03 -0.13 | 0.06 0.00 | -2.34 -2.40"]}, "curves_in_HSE06": {"columns": "x | Q in u½Å | the cell's energy in eV above its own minimum, of C_Si(+1) | of C_Si(0). Brackets mark a point that the curve leaves out, as one charge's electrons are changing their state there or before it, and a dash one that wasn't obtained.", "points": ["-0.86 | -3.31 | 2.594 | 4.639", "-0.63 | -2.45 | 1.399 | 3.376", "-0.42 | -1.63 | 0.610 | 2.488", "-0.23 | -0.91 | 0.181 | 1.924", "0.00 | 0.00 | 0.000 | 1.460", "0.17 | 0.64 | 0.075 | 1.222", "0.33 | 1.29 | 0.258 | 1.000", "0.50 | 1.93 | 0.475 | 0.750", "0.67 | 2.58 | 0.645 | 0.457", "0.83 | 3.22 | (0.694) | 0.159", "1.00 | 3.86 | (0.625) | 0.000", "1.17 | 4.53 | (0.969) | 0.346", "1.22 | 4.70 | (1.242) | 0.621", "1.30 | 5.03 | (2.072) | 1.458", "1.37 | 5.31 | (3.288) | 2.680"]}, "host_crystal": {"primitive_cell_Å": ["0.0000 0.0000 -2.9061", "3.8027 -6.5865 0.0000", "-7.6055 0.0000 0.0000"], "supercell_matrix": [[0, 2, 1], [0, 1, -1], [-4, -1, 0]], "nearest_image_Å": 13.2, "means_over_directions_in_r²SCAN": {"optical_permittivity": 4.02, "static_permittivity": 7.75, "mean_longitudinal_optical_phonon_meV": 130}, "masses_of_one_band_and_valley_in_HSE06": {"electron": {"density_of_states": 0.71, "harmonic_mean": 0.47}, "hole": {"density_of_states": 1.0, "harmonic_mean": 0.96}}}, "notes_on_the_results": {"notes_with_values_in_HSE06_unless_they_name_another_method": ["In HSE06, DD-r²SCAN, HISS and r²SCAN the level stops moving along the line before it reaches the conduction band. An excited state, which an extended curve may follow, or other motions could still take it there, so this doesn't show that electrons are captured slowly.", "In HSE06, DD-r²SCAN, HISS and r²SCAN an atom moves by over 0.6 Å, so one straight vibration describes the change only roughly.", "In r²SCAN the level lies outside the gap, so one of the two charges would give up its carrier to a band."]}, "run_times": ["HSE06 relaxation and search for lower electronic states in our DFT code, 3 runs (168 atoms): 16 to 19 s each on one H100.", "HSE06 in our DFT code: both charges' relaxations, the points of both curves, and the searches for lower electronic states (168 atoms): 135 s on one H100.", "HSE06 relaxation of the perfect supercell, and band edges in the primitive cell, in our DFT code (168 atoms): 27 s on one H200.", "HSE06 electron–phonon couplings with the band edges in our DFT code (168 atoms): 71 s on one H100.", "DD-r²SCAN in our DFT code: both charges' relaxations, the points of both curves, and the searches for lower electronic states (168 atoms): 165 s on one H100.", "DD-r²SCAN relaxation of the perfect supercell, and band edges in the primitive cell, in our DFT code (168 atoms): 17 s on one H200.", "HISS in our DFT code: both charges' relaxations, the points of both curves, and the searches for lower electronic states (168 atoms): 186 s on one H100.", "HISS relaxation of the perfect supercell, and band edges in the primitive cell, in our DFT code (168 atoms): 37 s on one H200.", "r²SCAN in our DFT code: both charges' relaxations, the points of both curves, and the searches for lower electronic states (168 atoms): 617 s on 32 vCPUs (AMD EPYC 9755).", "r²SCAN relaxation of the perfect supercell, and band edges in the primitive cell, in our DFT code (168 atoms): 12 s on 32 vCPUs (AMD EPYC)."]}